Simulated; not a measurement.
{"formula": "Sc4Ir3Al16", "space_group": "P4/mmm", "property": "plasma frequency and Fermi velocity", "method": {"name": "r²SCAN", "program": "The DFT code and BoltzTraP2 26.3.1", "known_error": "In our tests on 28 metals, its plasma frequencies missed the measured ones by 13% in the median and were mostly too high, most of all in the magnets Fe and FeSn, at 1.7 and 2.6 times the measured."}, "notes": ["BoltzTraP2 interpolated the bands from 354 irreducible k-points. The sums over the Fermi surface are at 300 K, without spin–orbit coupling. The plasma frequency is Drude's, unscreened. All electrons are taken to have one mean free path λ, which isn't calculated. Correlations that make electrons heavier are left out."], "structure": {"cell": {"a": 6.005, "c": 10.968}, "sites": [["Sc", "4i", 0, 0.5, 0.1912], ["Ir", "1a", 0, 0, 0], ["Ir", "2e", 0, 0.5, 0.5], ["Al", "2g", 0, 0, 0.2191], ["Al", "2h", 0.5, 0.5, 0.1935], ["Al", "4j", 0.2831, 0.2831, 0], ["Al", "8r", 0.2502, 0.2502, 0.3773]], "relaxed_in": "r²SCAN", "starting_structure": "a calculated one from the Alexandria database"}, "values": {"plasma_frequency_eV": 2.77, "rms_fermi_velocity_1e5_m_per_s": 5.07, "resistivity_times_mean_free_path_1e-16_ohm_m2": 35.6, "lowest_plasma_frequency_eV": 1.96, "highest_plasma_frequency_eV": 3.09, "resistivity_times_mean_free_path_along_best_axis_1e-16_ohm_m2": 30.3, "resistivity_times_mean_free_path_along_worst_axis_1e-16_ohm_m2": 54.2}, "ground_state": {"method": "r²SCAN", "program": "dft", "energy_above_hull_meV_per_atom": 53, "magnetic_order": "none"}, "notes_on_the_results": {"notes": ["The plasma frequency is 3.09 eV in the ab plane and 1.96 along c, with a root mean square of 2.77. On their own k-mesh, these sums have 0.20 states per eV and atom at the Fermi level.", "The resistivity times λ is 30.3 × 10⁻¹⁶ Ω m² in the ab plane and 54.2 along c, with a harmonic mean of 35.6."]}, "run_times": {"this_property": ["r²SCAN single point with band energies, 7 runs (23 atoms, 128 k-points): from 11 s (bands at 30 k-points) to 30 s (bands at 320 k-points) on 16 vCPUs (AMD EPYC), summing to 2.8 min.", "BoltzTraP2, band interpolation and Boltzmann transport, 4 runs (23 atoms, 9 bands): from 4 s (30 irreducible k-points) to 6 s (354 irreducible k-points) on 4 vCPUs (AMD EPYC), summing to 19 s.", "Together these used 45 vCPU-minutes."]}}